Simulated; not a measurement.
{"film": "amorphous In–Ga–Zn oxide (In:Ga:Zn = 3:2:1)", "defect": "none", "method": "Plane-wave PAW DFT in VASP 6.6.1, with the potentials In_d, Ga_d_GW, Zn, O and H, at 450 eV, in a periodic amorphous cell of about 72 metal atoms, made self-consistent at the one k-point (¼, ¼, ¼). Each run begins with a rough one in PBEsol, which in a charged cell gives a BRMIX warning, as it starts from neutral atoms. Every run is a single point at a structure that r²SCAN relaxed in our DFT code, in a cell that a learned potential had quenched. The O K edge is the absorption of X-rays by one O's 1s electron, in the dipole approximation, as the mean of three polarisations. The cell is made self-consistent, without spin, with a whole 1s electron or half of one taken from that O and from the cell, in the meta-GGA r²SCAN or LAK. With that density held, the empty levels are found at four special k-points. A line's energy is its level, plus the cost in total energy of the whole hole in the same functional, plus one constant for each method, which puts crystalline ZnO's highest peak at 537.6 eV, the median of seven published spectra, which span 1.1 eV. Lines are Gaussians, 1 eV wide at half height, and there are no vibrations or excitations of a second electron. Everything is for 528 to 548 eV. The edge is where the cross-section first reaches 0.25 Mb, the mean energy is weighted by it, and a peak is a maximum that stands out by 3% of the highest. An initial-state shift is the depth of r²SCAN's 1s level with no hole, less the mean in the perfect cell. The O were drawn at random. In, Ga and Zn count as bonded to O within 2.65, 2.35 and 2.5 Å, and to H within 2.45, 2.2 and 2.25, and H to O within 1.3.", "film's_making": "The film is modelled by 8 cubic, periodic and stoichiometric cells of 174 atoms, with no surface and no hydrogen of their own. A learned potential cooled each from a melt, at 10 K/ps from 1,900 to 700 K, at no pressure. r²SCAN relaxed the cells to zero pressure, though a cube keeps a shear stress of about 1 GPa, and aged them: it put a vacancy (neutral, and +2) or a proton at each O, or a hydride beside each metal atom, relaxed, undid that and relaxed again, and kept any form that was over 0.04 eV lower with no O–O or metal–metal bond. A wider search can still find lower ones. A sputtered or ALD film isn't made so, and its structure may differ.", "known_errors": "At three sites in r²SCAN with a whole hole, a 3×3×3 mesh in place of the four k-points changed the cross-section by 1% on average, and moved the edge and peaks by at most 0.1 eV, though a faint peak can come or go. No larger cell was tried, and no second code has repeated a spectrum.", "lab_check": "Six measured peaks of crystalline β-Ga₂O₃, In₂O₃ and Mg(OH)₂ were compared with our nearest ones. On the scale that we had fixed beforehand, from the highest peaks of ZnO and MgO, r²SCAN's with a whole hole were 1.0 eV off on average, or 30% of the peaks' spacing, which misses our bar of 15%. That matched different peaks of MgO, so after seeing the spectra we set the scale here on ZnO alone. On it the miss is 0.5 eV (15%) with a whole hole in either functional, which is no fresh test. Half a hole does as well on the oxides, but gives no separate first peak in the hydroxide. The heights weren't checked, and we found no measured spectrum of a film like these or of a defect.", "series": "O K edges: perfect cells of amorphous In–Ga–Zn oxide (In:Ga:Zn = 3:2:1)", "cell": {"name": "cell 8", "atoms": "In36 Ga24 Zn12 O102", "side_Å": 13.08, "film's_density_g/cm³": 6.15}, "atoms": [{"O": "atom 136", "neighbours_(and_how_many_O_each_metal_has)": "Ga at 1.88 Å (5 O), In at 2.08 Å (5 O), In at 2.10 Å (6 O)", "initial-state_shift_in_r²SCAN_eV": -0.44, "cross-section_in_Mb_at_every_0.5_eV_from_528_eV": {"r²SCAN, whole hole": "0.00 0.00 0.00 0.00 0.01 0.04 0.09 0.21 0.38 0.57 0.79 0.84 0.72 0.62 0.67 0.78 0.77 0.70 0.65 0.70 0.79 0.73 0.64 0.64 0.73 0.75 0.64 0.50 0.40 0.39 0.41 0.41 0.40 0.39 0.37 0.37 0.36 0.31 0.27 0.27 0.29"}, "peaks_in_eV_(and_Mb)": {"r²SCAN, whole hole": "533.3 (0.85), 535.7 (0.79), 538.0 (0.79), 540.3 (0.76)", "r²SCAN, half a hole": "533.3 (0.84), 535.7 (0.91), 537.6 (0.81), 540.5 (1.08)", "LAK, whole hole": "533.3 (0.84), 535.6 (0.75), 537.9 (0.74), 540.4 (0.74)"}, "edge_eV": {"r²SCAN, whole hole": 531.62, "r²SCAN, half a hole": 531.54, "LAK, whole hole": 531.6}, "mean_energy_eV": {"r²SCAN, whole hole": 538.59, "r²SCAN, half a hole": 538.87, "LAK, whole hole": 538.56}}, {"O": "atom 145", "neighbours_(and_how_many_O_each_metal_has)": "Ga at 1.87 Å (4 O), In at 2.08 Å (5 O), Zn at 2.08 Å (5 O), In at 2.20 Å (6 O)", "initial-state_shift_in_r²SCAN_eV": 0.54, "cross-section_in_Mb_at_every_0.5_eV_from_528_eV": {"r²SCAN, whole hole": "0.00 0.00 0.00 0.00 0.00 0.00 0.01 0.03 0.08 0.20 0.42 0.71 0.84 0.85 0.87 1.02 1.14 1.00 0.86 0.86 0.86 0.84 0.82 0.82 0.70 0.57 0.51 0.44 0.40 0.40 0.45 0.44 0.35 0.28 0.29 0.28 0.24 0.23 0.25 0.27 0.30"}, "peaks_in_eV_(and_Mb)": {"r²SCAN, whole hole": "536.0 (1.14), 543.2 (0.45)", "r²SCAN, half a hole": "534.2 (0.75), 536.2 (1.14), 539.2 (1.12), 542.8 (0.61)", "LAK, whole hole": "535.9 (1.16), 543.2 (0.45)"}, "edge_eV": {"r²SCAN, whole hole": 532.63, "r²SCAN, half a hole": 532.53, "LAK, whole hole": 532.59}, "mean_energy_eV": {"r²SCAN, whole hole": 538.6, "r²SCAN, half a hole": 539.0, "LAK, whole hole": 538.58}}, {"O": "atom 154", "neighbours_(and_how_many_O_each_metal_has)": "Ga at 1.84 Å (4 O), Ga at 1.88 Å (4 O), Zn at 2.00 Å (5 O)", "initial-state_shift_in_r²SCAN_eV": 0.09, "cross-section_in_Mb_at_every_0.5_eV_from_528_eV": {"r²SCAN, whole hole": "0.00 0.00 0.00 0.00 0.00 0.00 0.02 0.06 0.12 0.21 0.37 0.62 0.91 1.05 1.03 0.95 0.92 0.86 0.91 1.05 1.02 0.82 0.68 0.66 0.66 0.61 0.46 0.36 0.36 0.38 0.38 0.35 0.36 0.36 0.32 0.30 0.33 0.33 0.36 0.38 0.39"}, "peaks_in_eV_(and_Mb)": {"r²SCAN, whole hole": "534.6 (1.06), 537.7 (1.07), 542.7 (0.39)", "r²SCAN, half a hole": "535.5 (0.98), 537.7 (1.23)", "LAK, whole hole": "534.5 (1.01), 537.6 (1.02), 542.6 (0.37)"}, "edge_eV": {"r²SCAN, whole hole": 532.65, "r²SCAN, half a hole": 532.78, "LAK, whole hole": 532.6}, "mean_energy_eV": {"r²SCAN, whole hole": 538.72, "r²SCAN, half a hole": 539.19, "LAK, whole hole": 538.68}}, {"O": "atom 108", "neighbours_(and_how_many_O_each_metal_has)": "Ga at 1.89 Å (4 O), In at 2.06 Å (5 O), In at 2.16 Å (6 O)", "initial-state_shift_in_r²SCAN_eV": 0.34, "cross-section_in_Mb_at_every_0.5_eV_from_528_eV": {"r²SCAN, whole hole": "0.00 0.00 0.00 0.00 0.00 0.02 0.06 0.15 0.37 0.72 0.88 0.87 0.87 0.92 0.79 0.71 0.71 0.66 0.71 0.80 0.77 0.75 0.70 0.61 0.54 0.46 0.38 0.35 0.33 0.32 0.30 0.27 0.27 0.29 0.30 0.34 0.37 0.36 0.37 0.40 0.42"}, "peaks_in_eV_(and_Mb)": {"r²SCAN, whole hole": "533.2 (0.89), 534.4 (0.93), 537.6 (0.80)", "r²SCAN, half a hole": "534.2 (0.97), 538.2 (1.00)", "LAK, whole hole": "534.4 (0.94), 537.6 (0.76)"}, "edge_eV": {"r²SCAN, whole hole": 531.78, "r²SCAN, half a hole": 531.68, "LAK, whole hole": 531.75}, "mean_energy_eV": {"r²SCAN, whole hole": 538.31, "r²SCAN, half a hole": 538.51, "LAK, whole hole": 538.28}}, {"O": "atom 119", "neighbours_(and_how_many_O_each_metal_has)": "Ga at 1.90 Å (5 O), Zn at 1.97 Å (4 O), In at 2.19 Å (6 O), In at 2.23 Å (6 O)", "initial-state_shift_in_r²SCAN_eV": 0.4, "cross-section_in_Mb_at_every_0.5_eV_from_528_eV": {"r²SCAN, whole hole": "0.00 0.00 0.00 0.00 0.00 0.00 0.01 0.03 0.11 0.24 0.38 0.58 0.93 1.31 1.42 1.16 0.82 0.76 0.84 0.80 0.68 0.59 0.57 0.62 0.65 0.60 0.53 0.47 0.42 0.40 0.38 0.37 0.33 0.31 0.30 0.30 0.32 0.33 0.33 0.34 0.35"}, "peaks_in_eV_(and_Mb)": {"r²SCAN, whole hole": "534.9 (1.43), 537.1 (0.84), 539.9 (0.66)", "r²SCAN, half a hole": "534.8 (1.25), 536.9 (1.14), 539.5 (0.86)", "LAK, whole hole": "534.8 (1.42), 537.1 (0.79), 539.9 (0.63)"}, "edge_eV": {"r²SCAN, whole hole": 532.55, "r²SCAN, half a hole": 532.65, "LAK, whole hole": 532.53}, "mean_energy_eV": {"r²SCAN, whole hole": 538.59, "r²SCAN, half a hole": 538.88, "LAK, whole hole": 538.58}}, {"O": "atom 93", "neighbours_(and_how_many_O_each_metal_has)": "Ga at 1.86 Å (5 O), Ga at 1.90 Å (5 O), In at 2.27 Å (6 O)", "initial-state_shift_in_r²SCAN_eV": -0.54, "cross-section_in_Mb_at_every_0.5_eV_from_528_eV": {"r²SCAN, whole hole": "0.00 0.00 0.00 0.00 0.00 0.02 0.06 0.16 0.33 0.49 0.67 0.87 0.89 0.71 0.66 0.76 0.76 0.73 0.82 0.93 0.84 0.65 0.57 0.56 0.55 0.55 0.54 0.50 0.47 0.45 0.43 0.41 0.41 0.42 0.41 0.41 0.42 0.44 0.46 0.48 0.47"}, "peaks_in_eV_(and_Mb)": {"r²SCAN, whole hole": "533.8 (0.92), 535.7 (0.78), 537.6 (0.93)", "r²SCAN, half a hole": "533.9 (0.80), 535.3 (0.79), 537.5 (1.14), 547.3 (0.57)", "LAK, whole hole": "533.8 (0.90), 535.5 (0.75), 537.6 (0.90)"}, "edge_eV": {"r²SCAN, whole hole": 531.78, "r²SCAN, half a hole": 531.65, "LAK, whole hole": 531.74}, "mean_energy_eV": {"r²SCAN, whole hole": 538.95, "r²SCAN, half a hole": 539.25, "LAK, whole hole": 538.93}}, {"O": "atom 85", "neighbours_(and_how_many_O_each_metal_has)": "In at 2.08 Å (5 O), In at 2.12 Å (6 O), In at 2.15 Å (6 O), In at 2.18 Å (6 O)", "initial-state_shift_in_r²SCAN_eV": -0.08, "cross-section_in_Mb_at_every_0.5_eV_from_528_eV": {"r²SCAN, whole hole": "0.00 0.00 0.00 0.00 0.00 0.01 0.03 0.10 0.25 0.51 0.78 0.93 0.93 0.74 0.58 0.63 0.78 0.85 0.84 0.86 0.82 0.74 0.69 0.60 0.52 0.44 0.40 0.42 0.46 0.46 0.45 0.44 0.43 0.41 0.40 0.38 0.37 0.33 0.32 0.34 0.33"}, "peaks_in_eV_(and_Mb)": {"r²SCAN, whole hole": "533.7 (0.95), 537.5 (0.86), 542.2 (0.46)", "r²SCAN, half a hole": "533.7 (0.93), 537.4 (1.01)", "LAK, whole hole": "533.8 (0.90), 536.3 (0.81), 537.5 (0.82), 542.2 (0.46)"}, "edge_eV": {"r²SCAN, whole hole": 532.0, "r²SCAN, half a hole": 531.84, "LAK, whole hole": 531.96}, "mean_energy_eV": {"r²SCAN, whole hole": 538.69, "r²SCAN, half a hole": 538.9, "LAK, whole hole": 538.69}}, {"O": "atom 171", "neighbours_(and_how_many_O_each_metal_has)": "Ga at 1.86 Å (4 O), Ga at 1.93 Å (5 O), In at 2.28 Å (6 O), In at 2.37 Å (6 O)", "initial-state_shift_in_r²SCAN_eV": 0.39, "cross-section_in_Mb_at_every_0.5_eV_from_528_eV": {"r²SCAN, whole hole": "0.00 0.00 0.00 0.00 0.00 0.00 0.01 0.03 0.08 0.18 0.37 0.70 1.10 1.32 1.16 0.86 0.82 0.87 0.85 0.85 0.87 0.79 0.72 0.70 0.66 0.59 0.48 0.38 0.35 0.34 0.34 0.35 0.35 0.36 0.34 0.30 0.29 0.31 0.31 0.31 0.32"}, "peaks_in_eV_(and_Mb)": {"r²SCAN, whole hole": "534.5 (1.32), 536.5 (0.87)", "r²SCAN, half a hole": "534.6 (1.17), 536.1 (1.02), 537.8 (1.05)", "LAK, whole hole": "534.5 (1.31), 536.5 (0.86)"}, "edge_eV": {"r²SCAN, whole hole": 532.73, "r²SCAN, half a hole": 532.74, "LAK, whole hole": 532.69}, "mean_energy_eV": {"r²SCAN, whole hole": 538.56, "r²SCAN, half a hole": 538.92, "LAK, whole hole": 538.55}}], "mean_spectrum_of_those_atoms": {"cross-section_in_Mb_at_every_0.5_eV_from_528_eV": {"r²SCAN, whole hole": "0.00 0.00 0.00 0.00 0.00 0.01 0.04 0.10 0.21 0.39 0.58 0.77 0.90 0.94 0.90 0.86 0.84 0.80 0.81 0.86 0.83 0.74 0.67 0.65 0.63 0.57 0.49 0.43 0.40 0.39 0.39 0.38 0.36 0.35 0.34 0.34 0.34 0.33 0.33 0.35 0.36", "r²SCAN, half a hole": "0.00 0.00 0.00 0.00 0.01 0.03 0.07 0.14 0.23 0.37 0.55 0.70 0.81 0.87 0.87 0.89 0.91 0.91 0.96 1.02 0.99 0.92 0.90 0.88 0.83 0.76 0.66 0.57 0.52 0.51 0.49 0.46 0.44 0.43 0.41 0.40 0.39 0.38 0.39 0.40 0.40", "LAK, whole hole": "0.00 0.00 0.00 0.00 0.00 0.01 0.04 0.10 0.22 0.39 0.58 0.76 0.89 0.94 0.90 0.85 0.81 0.77 0.77 0.82 0.79 0.70 0.63 0.62 0.60 0.55 0.48 0.42 0.39 0.39 0.39 0.37 0.36 0.35 0.33 0.33 0.33 0.32 0.33 0.34 0.35"}, "peaks_in_eV_(and_Mb)": {"r²SCAN, whole hole": "534.4 (0.94), 537.6 (0.86)", "r²SCAN, half a hole": "537.5 (1.02)", "LAK, whole hole": "534.5 (0.94), 537.6 (0.82)"}, "edge_eV": {"r²SCAN, whole hole": 532.11, "r²SCAN, half a hole": 532.07, "LAK, whole hole": 532.08}, "mean_energy_eV": {"r²SCAN, whole hole": 538.63, "r²SCAN, half a hole": 538.94, "LAK, whole hole": 538.61}}, "run_times": ["r²SCAN ground state, with core levels and field gradients, in VASP (174 atoms): 703 s on 16 vCPUs (Intel Xeon).", "r²SCAN single point with a core hole, and its absorption at that density, in VASP, 8 runs (174 atoms): 1,625 to 3,915 s each on 16 vCPUs (AMD EPYC, Intel Xeon).", "r²SCAN single point with half a core hole, and its absorption at that density, in VASP, 8 runs (174 atoms): 1,540 to 3,232 s each on 16 vCPUs (AMD EPYC).", "LAK single point with a core hole, and its absorption at that density, in VASP, 8 runs (174 atoms): 1,562 to 4,057 s each on 16 vCPUs (AMD EPYC, Intel Xeon).", "LAK ground state, with core levels and field gradients, in VASP (174 atoms): 873 s on 16 vCPUs (Intel Xeon)."]}